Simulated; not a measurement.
{"formula": "C13H24OS2", "space_group": "P2_1", "property": "effective masses", "method": {"name": "r²SCAN+rVV10 without spin–orbit coupling or phonons, as the bare bands' conductivity masses, averaged over each edge's carriers at 300 K", "program": "The DFT code and BoltzTraP2 26.3.1"}, "notes": ["A carrier's mass is the harmonic mean over directions.", "The distance to the next band is the least at one k-point, among the states within 0.1 eV of the edge.", "A density-of-states mass gives the effective density of states at 300 K, and can lie under the conductivity mass where a band isn't parabolic.", "Values are capped at 50 mₑ. A heavier mass is only rough, and the interpolation's noise can make it far too light.", "Coordinates of k are in the reciprocal axes of the conventional cell.", "The remaining notes are on the crystal's structure and ground state.", "In a crystal of molecules, the gap in r²SCAN+rVV10 was typically 35 to 45% narrower than by G₀W₀ in our tests."], "structure": {"cell": {"a": 7.872, "b": 6.598, "c": 12.738, "beta": 97.78}, "sites": [["C", "2a", 0.0534, 0, 0.3018], ["C", "2a", 0.0745, 0.8481, 0.3933], ["C", "2a", 0.1163, 0.6124, 0.6977], ["C", "2a", 0.1914, 0.4876, 0.0288], ["C", "2a", 0.2148, 0.1357, 0.3086], ["C", "2a", 0.2181, 0.3007, 0.3934], ["C", "2a", 0.2216, 0.3214, 0.951], ["C", "2a", 0.2612, 0.2281, 0.2043], ["C", "2a", 0.3386, 0.1527, 0.9991], ["C", "2a", 0.3912, 0.4067, 0.4136], ["C", "2a", 0.3818, 0.095, 0.6701], ["C", "2a", 0.4362, 0.3308, 0.2274], ["C", "2a", 0.4421, 0.496, 0.312], ["H", "2a", 0.0312, 0.2394, 0.6158], ["H", "2a", 0.0454, 0.9124, 0.2282], ["H", "2a", 0.0732, 0.9249, 0.4693], ["H", "2a", 0.1192, 0.6903, 0.6222], ["H", "2a", 0.0983, 0.2583, 0.9162], ["H", "2a", 0.1412, 0.7238, 0.7612], ["H", "2a", 0.0996, 0.5978, 0.9903], ["H", "2a", 0.118, 0.4126, 0.3687], ["H", "2a", 0.1944, 0.7638, 0.3968], ["H", "2a", 0.1869, 0.2322, 0.4664], ["H", "2a", 0.2221, 0.5038, 0.7069], ["H", "2a", 0.2826, 0.3872, 0.8866], ["H", "2a", 0.3077, 0.571, 0.0587], ["H", "2a", 0.324, 0.0344, 0.3332], ["H", "2a", 0.2844, 0.9876, 0.635], ["H", "2a", 0.3475, 0.0326, 0.9409], ["H", "2a", 0.3487, 0.6124, 0.2818], ["H", "2a", 0.3449, 0.1507, 0.7446], ["H", "2a", 0.3887, 0.5252, 0.4737], ["H", "2a", 0.382, 0.2247, 0.6168], ["H", "2a", 0.4687, 0.2054, 0.026], ["H", "2a", 0.4745, 0.3973, 0.1559], ["H", "2a", 0.4901, 0.2978, 0.4462], ["H", "2a", 0.4699, 0.7121, 0.7465], ["O", "2a", 0.4194, 0.8835, 0.1495], ["S", "2a", 0.0925, 0.3946, 0.1401], ["S", "2a", 0.2684, 0.0144, 0.109]], "relaxed_in": "r²SCAN+rVV10", "starting_structure": "a measured one from the Crystallography Open Database"}, "values": {"electron_mass_mₑ": 3.2, "electron_masses_by_direction_mₑ": {"along b": 1.5, "along a": 3.6, "normal to the ab plane": "over 50"}, "electron_density_of_states_mass_mₑ": 5.4, "effective_density_of_conduction_states_at_300_K_per_cm3": 3.2e+20, "conduction_bottom_at": "near k = (0, 0.47, 0)", "distance_to_the_next_conduction_band_eV": 0.0, "hole_mass_mₑ": 25, "hole_masses_by_direction_mₑ": {"along b": 11, "at 21° from [101]": 42, "at 6° from [10−1]": "over 50"}, "hole_density_of_states_mass_mₑ": 10, "effective_density_of_valence_states_at_300_K_per_cm3": 8.2e+20, "valence_top_at": "zone-boundary point k = (0.5, 0, 0)", "distance_to_the_next_valence_band_eV": 0.0}, "ground_state": {"method": "r²SCAN+rVV10", "program": "dft", "energy_above_hull_meV_per_atom": 85, "magnetic_order": "none"}, "notes_on_the_results": {"notes": ["Electrons, whose edge lies at a point near k = (0, 0.47, 0): 1.52 mₑ along b, 3.59 along a and 130 normal to the ab plane, with a harmonic mean of 3.18. Their density-of-states mass, with all bands and valleys, is 5.45 mₑ. At the edge's own wavevector, the next band lies 0.02 eV higher. Among the states within 0.1 eV of the edge, that vertical distance falls to zero.", "Holes, whose edge lies at the zone-boundary point k = (0.5, 0, 0): 11.4 mₑ along b, 42.3 at 21° from [101] and 110 at 6° from [10−1], with a harmonic mean of 25.0. Their density-of-states mass, with all bands and valleys, is 10.2 mₑ. At the edge's own wavevector, the next band lies 0.11 eV lower. Among the states within 0.1 eV of the edge, that vertical distance falls to zero.", "The remaining notes are on the crystal's structure and ground state.", "Its volume ends 5% smaller than in the measured structure from which it began. The calculation leaves out thermal and zero-point expansion."], "on_the_method": {"known_error": "We have no test on crystals of molecules or on bands as narrow as its electrons' and holes', whose masses depend strongly on the functional, and whose real carriers often hop as small polarons."}}, "run_times": {"this_property": ["r²SCAN+rVV10 single point with band energies, 6 runs (80 atoms, 18 k-points): from 17 s (bands at 1 k-point) to 3.4 min (bands at 320 k-points) on 16 vCPUs (Intel Xeon), summing to 10 min.", "BoltzTraP2, band interpolation and Boltzmann transport (80 atoms, 8 bands, 442 irreducible k-points): 4 s on 4 vCPUs (AMD EPYC).", "Together these used 2.8 vCPU-hours."]}}